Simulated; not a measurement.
{"formula": "YAg7F12", "space_group": "P-1", "property": "refractive index and optical absorption", "method": {"name": "r²SCAN by independent particles, moved to HSE06's gap, without excitons, local fields, phonons or spin–orbit coupling", "program": "dft", "known_error": "We have no test on magnets, and in our tests on 54 other crystals with direct gaps over 1.2 eV, it missed the refractive index measured below the gap by 3% on average."}, "notes": ["The onsets share the error of HSE06's gap. We have no test on such magnets, and in our tests on 44 magnetic insulators of 3d metals HSE06 missed the measured gap by 0.7 eV on average.", "The remaining notes are on the crystal's structure and ground state.", "r²SCAN can choose the wrong magnetic order, or give one to a crystal that really has none."], "caution": "Some of these results are doubtful; see the notes after them.", "values": {"refractive_index_at_long_wavelengths": 1.92, "electronic_permittivity": 3.71, "refractive_index_at_589_nm": 2.12, "refractive_index_at_589_nm_by_polarisation": {"at 45° from b": 1.73, "at 8° from a": 1.8, "at 45° from c": 2.83}, "birefringence_at_long_wavelengths": 0.403, "birefringence_at_589_nm": 1.096, "abbe_number": null, "onset_of_direct_absorption_at_1_per_μm_eV": 1.85, "onset_above_band_gap_eV": 0.03, "onset_of_direct_absorption_at_10_per_μm_eV": 1.86, "direct_absorption_at_589_nm_per_μm": 24, "efficiency_of_an_ideal_solar_cell_0.5_μm_thick_by_direct_absorption_percent": 25.5}, "structure": {"cell": {"a": 6.486, "b": 7.057, "c": 7.5, "alpha": 89.52, "beta": 79.52, "gamma": 66.35}, "sites": [["Ag", "1a", 0, 0, 0], ["Ag", "2i", 0.0371, 0.4974, 0.199], ["Ag", "2i", 0.448, 0.4188, 0.7974], ["Ag", "2i", 0.4655, 0.9196, 0.7763], ["Y", "1b", 0, 0, 0.5], ["F", "2i", 0.0102, 0.795, 0.7166], ["F", "2i", 0.0999, 0.1674, 0.6837], ["F", "2i", 0.2614, 0.6709, 0.9963], ["F", "2i", 0.3231, 0.2262, 0.9622], ["F", "2i", 0.3692, 0.8491, 0.3868], ["F", "2i", 0.3855, 0.4087, 0.3388]], "relaxed_in": "r²SCAN", "starting_structure": "a calculated one from the Alexandria database"}, "ground_state": {"method": "r²SCAN", "program": "dft", "energy_above_hull_meV_per_atom": 72, "magnetic_order": "antiferromagnetic"}, "notes_on_the_results": {"notes": ["Every transition is moved up by 1.27 eV, which makes the least direct gap 1.85 eV, as in HSE06. The band gap in HSE06 is 1.81 eV, and without phonons nothing is absorbed between the two.", "The transition across r²SCAN's least direct gap is weak: its Kane energy 2|p|²/m is 0.02 eV, as a mean over polarisations. No transition at that point up to 3.0 eV higher has a mean Kane energy of 1 eV. But absorption is strong just above that gap, so the transition across the least direct gap doesn't describe the edge.", "The polarisations' onsets lie close together: their spread, from where one reaches 1 per μm to where all do, is 0.02 eV.", "Up to 9 eV, the mean ε₂, smoothed by 0.1 eV, has peaks of 4.9 at 2.0 eV, 0.41 at 3.9 eV and 1.5 at 5.7 eV.", "Light of 589 nm lies above the direct gap, so the index there is the real part of a complex one, which we haven't tested and which can change fast with the wavelength. The mean index doesn't rise from 656 nm to 486, where it is 2.76 and 1.60, so it has no Abbe number.", "The mean indices, the absorption, its onsets and the efficiency are from n and k averaged over the three principal polarisations, whose permittivities are the eigenvalues of the complex tensor. The electronic permittivity is the mean of those eigenvalues in the static limit, and so needn't be the mean index squared. At 589 nm the three polarisations have indices of 1.64, 1.64 and 3.07, and coefficients 4πk/λ of 4.9, 17 and 51 per μm. The principal polarisations aren't all linear here, so their indices differ from those of linear ones, which give the birefringence. Where the polarisations differ much, a real film or powder can be far from their mean, depending on its grains' size and orientation.", "Sunlight (AM1.5G) offers 19.3 mA/cm² above the band gap of 1.81 eV, of which a film 500 nm thick on a mirror, with no reflection at its front, absorbs 18.3. With only the radiative loss of a perfect absorber with that gap, a film's efficiency would be 25.5%. That is as uncertain as the absorption near the edge.", "The shift exceeds the gap that it corrects, so the strength of the absorption near the edge is uncertain. Where that absorption is strong, the index is uncertain too, even at long wavelengths. In a magnet one shift for all transitions is crude, and those within an ion's own shell, which colour many such crystals, are missing.", "The remaining notes are on the crystal's structure and ground state.", "The crystal's relaxation began in space group R-3 with 20 atoms in the primitive cell, and didn't keep that symmetry.", "Without a U, the gap in r²SCAN of a compound with moments on an open d shell can be several times too narrow."]}, "run_times": {"this_property": ["HSE06 single point with band energies (40 atoms, 12 k-points, bands at 9 k-points, spin-polarised): 2.4 min on 32 vCPUs (Intel Xeon).", "PBEsol+U single point (40 atoms, 6 k-points, spin-polarised): 37 s on 4 vCPUs (Intel Xeon).", "PBEsol+U single point (40 atoms, 6 k-points, spin-polarised): 17 s on 16 vCPUs (Intel Xeon).", "PBEsol+U search for the lowest filling of the orbitals (40 atoms, 6 k-points, spin-polarised, light settings): 45 s on 4 vCPUs (Intel Xeon).", "HSE06 single point with band energies (40 atoms, 12 k-points, bands at 9 k-points, spin-polarised): 15 min on 32 vCPUs (Intel Xeon).", "r²SCAN single point with independent-particle optics, 2 runs (40 atoms, 90 k-points, spin-polarised): 2.6 min (1 k-point for the optics, 62 empty bands) and 58 min (138 empty bands, k·p interpolation between the k-points) on 16 vCPUs (Intel Xeon).", "Together these used 26 vCPU-hours."]}}